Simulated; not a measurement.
{"formula": "MgCoFe4O8", "space_group": "R3m", "property": "Bader charges", "method": {"name": "r²SCAN+U (U = 2.3 eV on Co and 2.5 eV on Fe), with Bader's analysis of the density", "program": "our DFT code", "known_error": "In our tests on over 100 crystals, our DFT code's and VASP's mean charges of an element differed by 0.01 e in the median, and by about 0.3 e at most, in perchlorates, where our DFT code's match a calculation with all the electrons."}, "notes": ["Sites are numbered by element in the order of the structure's list, and are given only where an element's atoms differ by 0.05 e or more.", "A Bader charge is not an oxidation state: in a salt it's usually smaller, and in an alloy it also counts how the atoms share the space.", "Our own script averages the atoms' charges, and gives any maximum of the density on a bond between two like atoms of a non-metal or metalloid to those atoms.", "The remaining notes are on the crystal's structure and ground state.", "In our tests on oxides, the gap in r²SCAN with a U missed measured ones by 0.5 eV on average, and was about as often too wide as too narrow.", "r²SCAN+U can choose the wrong magnetic order, or give one to a crystal that really has none."], "structure": {"cell": {"a": 5.946, "c": 14.593}, "sites": [["Mg", "3a", 0, 0, 0], ["Co", "3a", 0, 0, 0.3772], ["Fe", "3a", 0, 0, 0.6217], ["Fe", "9b", 0.1691, 0.8309, 0.8318], ["O", "3a", 0, 0, 0.2417], ["O", "3a", 0, 0, 0.7538], ["O", "9b", 0.1545, 0.8455, 0.0888], ["O", "9b", 0.1745, 0.8255, 0.5783]], "relaxed_in": "r²SCAN+U (U = 2.3 eV on Co and 2.5 eV on Fe)", "starting_structure": "a calculated one from the Materials Project"}, "values": {"mean_charges_e": {"Mg": 1.75, "Co": 1.37, "Fe": 1.89, "O": -1.33}, "charges_of_unlike_sites_e": {"Fe1": 1.84, "Fe2": 1.9, "O1": -1.29, "O2": -1.3, "O3": -1.35, "O4": -1.35}, "mean_basin_volumes_Å3": {"Mg": 4.4, "Co": 10.9, "Fe": 8.0, "O": 12.7}}, "ground_state": {"method": "r²SCAN+U", "program": "our DFT code", "energy_above_hull_meV_per_atom": 13, "magnetic_order": "ferrimagnetic"}, "run_times": {"this_property": ["Our DFT code, r²SCAN+U single point with Bader charges (14 atoms, 320 k-points, spin-polarised): 80 s on 4 vCPUs (AMD EPYC)."]}}